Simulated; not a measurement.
{"formula": "SrPt3In3", "space_group": "Pmmn", "property": "plasma frequency and Fermi velocity", "method": {"name": "r²SCAN", "program": "The DFT code and BoltzTraP2 26.3.1", "known_error": "In our tests on 28 metals, its plasma frequencies missed the measured ones by 13% in the median and were mostly too high, most of all in the magnets Fe and FeSn, at 1.7 and 2.6 times the measured."}, "notes": ["BoltzTraP2 interpolated the bands from 2088 irreducible k-points. The sums over the Fermi surface are at 300 K, without spin–orbit coupling. The plasma frequency is Drude's, unscreened. All electrons are taken to have one mean free path λ, which isn't calculated. Correlations that make electrons heavier are left out."], "values": {"plasma_frequency_eV": 4.68, "rms_fermi_velocity_1e5_m_per_s": 6.28, "resistivity_times_mean_free_path_1e-16_ohm_m2": 15.2, "lowest_plasma_frequency_eV": 3.34, "highest_plasma_frequency_eV": 5.65, "resistivity_times_mean_free_path_along_best_axis_1e-16_ohm_m2": 10.6, "resistivity_times_mean_free_path_along_worst_axis_1e-16_ohm_m2": 27.7}, "structure": {"origin_choice": 2, "cell": {"a": 4.412, "b": 7.776, "c": 8.857}, "sites": [["Sr", "2a", 0.25, 0.25, 0.2217], ["Pt", "2b", 0.25, 0.75, 0.4629], ["Pt", "4e", 0.25, 0.0345, 0.9172], ["In", "2b", 0.25, 0.75, 0.1316], ["In", "4e", 0.25, 0.0538, 0.6166]], "relaxed_in": "r²SCAN", "starting_structure": "a calculated one from the Open Quantum Materials Database"}, "ground_state": {"method": "r²SCAN", "program": "dft", "energy_above_hull_meV_per_atom": 12, "magnetic_order": "none"}, "notes_on_the_results": {"notes": ["The plasma frequency is 5.65 eV along a, 4.75 along b and 3.34 along c, with a root mean square of 4.68. On their own k-mesh, these sums have 0.46 states per eV and atom at the Fermi level.", "The resistivity times λ is 10.6 × 10⁻¹⁶ Ω m² along a, 15.0 along b and 27.7 along c, with a harmonic mean of 15.2."]}, "run_times": {"this_property": ["r²SCAN single point with band energies, 11 runs (14 atoms, 160 k-points): from 14 s (bands at 60 k-points) to 54 s (bands at 320 k-points) on 16 vCPUs, summing to 6.6 min.", "BoltzTraP2, band interpolation and Boltzmann transport, 5 runs (14 atoms, 9 bands): from 4 s (60 irreducible k-points) to 25 s (2,088 irreducible k-points) on 4 vCPUs (Intel Xeon), summing to 49 s.", "Together these used 1.8 vCPU-hours."]}}